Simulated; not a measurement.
{"formula": "Y4GaPS2", "space_group": "P2/m", "property": "relaxed structure and formation energy", "method": {"name": "r²SCAN", "program": "dft", "known_error": "On compounds other than oxides and halides in our tests, it missed measured formation enthalpies by 0.06 eV per atom and volumes by 1.6% on average. Its competing phases and elements may have used any of our builds. Put on one zero, their energies agreed within 0.13 meV per atom in nine of ten, but about one magnetic run in fifty ended in another state."}, "notes": ["A learned potential took the relaxation's first steps, and DFT finished it. No distortion of lower symmetry was looked for, except any that an order of spins or orbitals brings, so the crystal may be unstable against one.", "The hull is built from a list of measured and predicted phases of these elements, in the same method. Most of those were relaxed by a learned potential and then loosely by DFT, which in a few left the potential's cell as it was.", "In our tests the cohesive energies of 22 transition metals missed by 0.4 eV per atom on average, and a compound carries its elements' errors in proportion.", "The states at the Fermi level are averaged over about 0.1 eV.", "A label such as Y1 counts that element's sites, in the structure's order.", "Our list of phases has no other structure of this formula, so none was compared."], "structure": {"cell": {"a": 7.002, "b": 3.939, "c": 7.003, "beta": 108.89}, "sites": [["Y", "2m", 0.2533, 0, 0.7572], ["Y", "2n", 0.2551, 0.5, 0.2515], ["Ga", "1a", 0, 0, 0], ["P", "1e", 0.5, 0.5, 0], ["S", "1f", 0, 0.5, 0.5], ["S", "1g", 0.5, 0, 0.5]], "relaxed_in": "r²SCAN", "before_relaxation": {"source": "a calculated one from the Alexandria database", "space_group": "P2/m", "cell": {"a": 6.99, "b": 3.945, "c": 7.008, "beta": 108.84}, "sites": [["Y", "2m", 0.2549, 0, 0.7556], ["Y", "2n", 0.2568, 0.5, 0.2539], ["Ga", "1a", 0, 0, 0], ["P", "1e", 0.5, 0.5, 0], ["S", "1f", 0, 0.5, 0.5], ["S", "1g", 0.5, 0, 0.5]]}}, "values": {"formation_energy_eV_per_atom": -1.784, "energy_above_hull_meV_per_atom": 58, "cohesive_energy_eV_per_atom": 5.36, "band_gap_eV": 0.0, "states_at_fermi_level_per_eV_per_atom": 0.2, "unenhanced_sommerfeld_coefficient_mJ_per_K2_per_mol_of_atoms": 0.48, "density_g_per_cm3": 4.73, "volume_Å3_per_atom": 22.84, "magnetic_order": "none", "dimensions_of_bonding": 3, "is_polar": false, "nearest_neighbours_Å": {"Y–P": 2.8, "Y–S": 2.81, "Y–Ga": 2.83}, "neighbours": {"Y1": "2 P at 2.80 Å, 1 Ga at 2.83 Å and 3 S (2 at 2.86 and 1 at 2.87 Å)", "Y2": "3 S (2 at 2.81 and 1 at 2.87 Å), 1 P at 2.83 Å and 2 Ga at 2.85 Å [YS₃P, with angles of 89, 90, 91 and 179°]", "Ga": "6 Y (2 at 2.83 and 4 at 2.85 Å) [octahedron]", "P": "6 Y (4 at 2.80 and 2 at 2.83 Å)", "S1": "6 Y (4 at 2.86 and 2 at 2.87 Å)", "S2": "6 Y (4 at 2.81 and 2 at 2.87 Å)"}, "shortest_distances_of_other_pairs_Å": {"Y–Y": 3.94, "Ga–Ga": 3.94}, "lowest_mixture_of_other_formulas": [{"formula": "Y2PS", "space_group": "R-3m", "share_of_atoms": 0.5, "formation_energy_eV_per_atom": -2.142, "structure_is_from": "the Materials Project"}, {"formula": "Y4GaS3", "space_group": "I4/mmm", "share_of_atoms": 0.333, "formation_energy_eV_per_atom": -1.93, "structure_is_from": "Alexandria"}, {"formula": "YGa", "space_group": "Cmcm", "share_of_atoms": 0.167, "formation_energy_eV_per_atom": -0.764, "structure_is_from": "the Materials Project"}], "energy_above_that_mixture_meV_per_atom": 58}, "notes_on_the_results": {"notes": ["Through its 2 P and 3 S, Y1 shares edges with 8 Y, and corners with 9 Y (Y–P/S–Y 90 to 180°). Through its 1 P and 3 S, Y2 shares edges with 5 Y, and corners with 10 Y (Y–S/P–Y 89 to 180°). That count leaves out Ga.", "The formation energy is relative to hcp Y (ferromagnetic in r²SCAN, unlike the real metal; the moments lower that metal by about 40 meV per Y atom), α-Ga, black P (measured enthalpies usually start from red P or else from white P, which lies higher) and orthorhombic S₈.", "No lower state came from starting with parallel spins.", "Its electrons could fill whole bands, but these overlap the next by at least 0.90 eV."]}, "run_times": {"relaxation_and_ground_state": ["The learned potential PET-MAD, first guess at the structure, which DFT may not use (8 atoms): 16 s on 4 vCPUs (AMD EPYC).", "r²SCAN single point, 4 runs (8 atoms): from 9 s (180 k-points, light settings) to 18 s (180 k-points, spin-polarised, light settings) on 4 vCPUs (AMD EPYC), summing to 56 s.", "r²SCAN single point (8 atoms, 480 k-points): 9 s on 16 vCPUs (AMD EPYC).", "r²SCAN relaxation (8 atoms, 240 k-points, 5 steps): 12 s on 16 vCPUs (AMD EPYC).", "r²SCAN single point with band energies (8 atoms, 240 k-points, bands at 324 k-points): 12 s on 16 vCPUs (AMD EPYC).", "Together these used 14 vCPU-minutes."]}}